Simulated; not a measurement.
{"formula": "AgMnV2O7", "space_group": "C2", "property": "magnetic ground state among collinear orders", "method": {"name": "r²SCAN+U (U = 1.7 eV on Mn and 1 eV on V)", "program": "dft", "known_error": "On oxides and halides with a U in our tests, it told rightly whether a magnet has a net moment or is an antiferromagnet in 158 of 184, missed measured ordered moments by 0.3 μB on average, and gave an order to 10 of 11 that really have none. Its competing phases and elements may have used any of our builds. Put on one zero, their energies agreed within 0.13 meV per atom in nine of ten, but about one magnetic run in fifty ended in another state."}, "notes": ["The moments are spins alone, and a site's is that within a sphere whose radius is about 0.4 of its atom's shortest bond.", "A label such as O2 counts that element's sites, in the structure's order.", "In our tests on oxides, the gap in r²SCAN with a U missed measured ones by 0.5 eV on average, and was about as often too wide as too narrow."], "caution": "Some of these results are doubtful; see the notes after them.", "values": {"magnetic_order": "ferromagnetic", "kind_of_order_is_decided_in_this_method": true, "net_moment_μB_per_formula_unit": 4.0, "magnetisation_T": 0.33, "site_moments_μB": {"Mn": 3.36, "V": 0.07, "O2": -0.03}, "list_of_orders": [{"order": "parallel spins", "energy_meV_per_magnetic_atom": 0}, {"order": "spins opposed in all of the Mn–Mn pairs at 4.86 Å and all at 5.56 Å", "energy_meV_per_magnetic_atom": 1.7}, {"order": "spins opposed in none of the Mn–Mn pairs at 4.86 Å and half at 5.56 Å", "energy_meV_per_magnetic_atom": 1.9}, {"order": "spins opposed in none of the Mn–Mn pairs at 4.86 Å and all at 5.56 Å", "energy_meV_per_magnetic_atom": 2.6}]}, "structure": {"cell": {"a": 7.399, "b": 8.299, "c": 4.862, "beta": 106.3}, "sites": [["Ag", "2a", 0, 0, 0], ["Mn", "2a", 0, 0.3985, 0], ["V", "4c", 0.2032, 0.7388, 0.4173], ["O", "2b", 0, 0.8189, 0.5], ["O", "4c", 0.1216, 0.2264, 0.2638], ["O", "4c", 0.1472, 0.5561, 0.257], ["O", "4c", 0.2299, 0.3659, 0.802]], "relaxed_in": "r²SCAN+U (U = 1.7 eV on Mn and 1 eV on V)", "starting_structure": "a calculated one from the Open Quantum Materials Database"}, "ground_state": {"method": "r²SCAN+U", "program": "dft", "energy_above_hull_meV_per_atom": 10}, "notes_on_the_results": {"notes": ["By their coarse meshes of k-points, the list's energies can be several meV off.", "This is the lowest state found from seven collinear starts. The list's distances and energies, per Mn, are from rougher runs with fewer k-points, on the structure relaxed from parallel spins. With the full k-points, and relaxed only where that promised a gain, the best other state lies 1.7 meV per Mn higher. The list leaves out further states, from +2.8 up.", "The electrons with a U may settle in several states, and this is the lowest that a search found in this cell."]}}